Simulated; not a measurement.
{"formula": "Bi2NiMnO6", "space_group": "C2/c", "property": "refractive index and optical absorption", "method": {"name": "r²SCAN+U by independent particles, moved to HSE06's gap, without excitons, local fields, phonons or spin–orbit coupling", "program": "dft", "known_error": "We have no test on magnets, and in our tests on 54 other crystals with direct gaps over 1.2 eV, it missed the refractive index measured below the gap by 3% on average."}, "notes": ["In a magnet one shift for all transitions is crude, and those within an ion's own shell, which colour many such crystals, are missing. If p, d or f levels of Bi form a band edge, spin–orbit coupling mixes them, which can brighten a weak or forbidden transition, though not one that parity forbids, and can shrink the spread between polarisations.", "Spin–orbit coupling, which is left out, narrows the band gap by an estimated 0.07 eV, and may move the onsets by as much.", "The onsets share the error of HSE06's gap. In our tests on 44 magnetic insulators of 3d metals, HSE06 missed the measured gap, mostly an edge of absorption, by 0.7 eV on average, and was usually too wide.", "Coordinates of k are in the reciprocal axes of the conventional cell.", "The remaining notes are on the crystal's structure and ground state.", "In our tests on oxides, the gap in r²SCAN with a U missed measured ones by 0.5 eV on average, and was about as often too wide as too narrow.", "r²SCAN+U can choose the wrong magnetic order, or give one to a crystal that really has none."], "caution": "The crystal's structure or ground state is in some doubt; see the notes after the results.", "structure": {"cell": {"a": 9.479, "b": 5.432, "c": 9.583, "beta": 107.8}, "sites": [["Bi", "8f", 0.1324, 0.2206, 0.6248], ["Ni", "4e", 0, 0.2379, 0.25], ["Mn", "4c", 0.25, 0.25, 0], ["O", "8f", 0.0912, 0.1938, 0.0819], ["O", "8f", 0.1512, 0.0382, 0.8426], ["O", "8f", 0.1604, 0.4648, 0.3862]], "relaxed_in": "r²SCAN+U (U = 2.4 eV on Ni and 1.7 eV on Mn)", "starting_structure": "a calculated one from the Materials Project"}, "values": {"refractive_index_at_long_wavelengths": 2.62, "electronic_permittivity": 6.86, "refractive_index_at_589_nm": 2.82, "refractive_index_at_589_nm_by_polarisation": {"along a": 2.77, "along b": 2.84, "perpendicular to the ab plane": 2.85}, "birefringence_at_long_wavelengths": 0.052, "birefringence_at_589_nm": 0.077, "abbe_number": null, "onset_of_direct_absorption_at_1_per_μm_eV": 2.62, "onset_above_band_gap_eV": 0.43, "onset_of_direct_absorption_at_10_per_μm_eV": 3.11, "direct_absorption_at_589_nm_per_μm": 0, "efficiency_of_an_ideal_solar_cell_0.5_μm_thick_by_direct_absorption_percent": 9.4}, "ground_state": {"method": "r²SCAN+U", "program": "dft", "energy_above_hull_meV_per_atom": 15, "magnetic_order": "ferromagnetic"}, "notes_on_the_results": {"notes": ["Every transition is moved up by 0.89 eV, which makes the least direct gap 2.28 eV, as in HSE06. The band gap in HSE06 is 2.19 eV, and without a phonon or the flip of a spin nothing is absorbed between the two.", "The transition across r²SCAN+U's least direct gap, at the zone-boundary point k = (1, 0, 0), is forbidden or nearly so: its Kane energy 2|p|²/m is under 0.01 eV. The first transition at that point whose mean Kane energy is 1 eV or more lies 1.49 eV higher.", "Direct absorption that is under 1 per μm, but can still matter in a thick piece, begins at the least direct gap of 2.28 eV.", "Some polarisation reaches 1 per μm at 2.50 eV, and at 2.65 eV all of them do, a spread of 0.15 eV. The first polarisation lies at 3° from a and the last along b, 90° apart.", "Up to 9 eV, the mean ε₂, smoothed, has peaks of 5.7 at 3.7 eV and 8.4 at 5.9 eV.", "The mean index rises by 0.2292 from 656 to 486 nm, for an Abbe number of 8.0, which doesn't count, since the crystal absorbs at or near those wavelengths.", "Sunlight (AM1.5G) offers 10.8 mA/cm² above the band gap of 2.19 eV, of which a film 500 nm thick on a mirror, with no reflection at its front, absorbs 5.5 by direct transitions. With only the radiative loss of a perfect absorber with that gap, a film's efficiency would be 9.4%.", "The remaining notes are on the crystal's structure and ground state.", "The crystal's relaxation began in space group C2 with 20 atoms in the primitive cell, and ended within 0.03 Å of the higher symmetry of space group C2/c.", "The gap depends on the magnetic order: on the k-points of the final runs in r²SCAN+U, an order with opposed spins at +13.3 meV per Ni or Mn atom has a gap about 0.3 eV wider than the given order's."]}, "run_times": {"this_property": ["HSE06 single point with band energies (20 atoms, 32 k-points, bands at 1 k-point, spin-polarised): 1.8 min on 16 vCPUs (Intel Xeon).", "r²SCAN+U single point with independent-particle optics, 2 runs (20 atoms, 192 k-points, spin-polarised): 1.9 min (1 k-point for the optics, 46 empty bands) and 15 min (74 empty bands) on 16 vCPUs (AMD EPYC).", "Together these used 5.0 vCPU-hours."]}}